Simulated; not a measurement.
{"formula": "K3IrCl7", "space_group": "Cm", "property": "refractive index and optical absorption", "method": {"name": "r²SCAN+rVV10 by independent particles, moved to HSE06's gap, without excitons, local fields, phonons or spin–orbit coupling", "program": "dft", "known_error": "In our test on PbTe, whose gap spin–orbit coupling nearly closes, this method falsely made it a solar cell of 28% efficiency."}, "notes": ["Spin–orbit coupling, which is left out, may change the gap and this spectrum.", "The onsets share the error of HSE06's gap. In our one test on a magnet of a 4d or 5d metal HSE06's gap was about 2 eV wider than the measured one, and in 44 magnetic insulators of 3d metals it missed by 0.7 eV on average.", "The remaining notes are on the crystal's structure and ground state.", "The ground state's two gaps alone don't show whether spin–orbit coupling has inverted the bands.", "Without a U, the gap in r²SCAN+rVV10 of a compound with moments on an open d shell can be several times too narrow.", "The magnetic orders were compared without spin–orbit coupling, which is strong on Ir, and can change which is lowest.", "r²SCAN+rVV10 can choose the wrong magnetic order, or give one to a crystal that really has none."], "caution": "Some of these results are doubtful; see the notes after them.", "structure": {"cell": {"a": 8.532, "b": 9.403, "c": 7.931, "beta": 106.37}, "sites": [["K", "2a", 0, 0, 0], ["K", "4b", 0.0514, 0.2727, 0.5508], ["Ir", "2a", 0.4818, 0, 0.0595], ["Cl", "2a", 0.3434, 0, 0.2842], ["Cl", "2a", 0.6206, 0, 0.846], ["Cl", "2a", 0.874, 0, 0.5961], ["Cl", "4b", 0.1533, 0.324, 0.2089], ["Cl", "4b", 0.3076, 0.1724, 0.8968]], "relaxed_in": "r²SCAN+rVV10", "starting_structure": "a calculated one from the Alexandria database"}, "values": {"refractive_index_at_long_wavelengths": 2.04, "electronic_permittivity": 4.16, "refractive_index_at_589_nm": 2.13, "refractive_index_at_589_nm_by_polarisation": {"at 27° from a": 1.68, "along b": 1.68, "at 43° from c": 2.81}, "birefringence_at_long_wavelengths": 0.232, "birefringence_at_589_nm": 1.133, "abbe_number": null, "onset_of_direct_absorption_at_1_per_μm_eV": 1.38, "onset_above_band_gap_eV": 0.09, "onset_of_direct_absorption_at_10_per_μm_eV": 1.41, "direct_absorption_at_589_nm_per_μm": 0.4, "efficiency_of_an_ideal_solar_cell_0.5_μm_thick_by_direct_absorption_percent": 28.4}, "ground_state": {"method": "r²SCAN+rVV10", "program": "dft", "energy_above_hull_meV_per_atom": 85, "magnetic_order": "antiferromagnetic", "kind_of_order_is_decided_in_this_method": false}, "notes_on_the_results": {"notes": ["Spin–orbit coupling takes much of r²SCAN+rVV10's gap, so this spectrum, which lacks it, may be far from the real one.", "Every transition is moved up by 1.05 eV, which makes the least direct gap 1.38 eV, as in HSE06. The band gap in HSE06 is 1.29 eV, and without phonons nothing is absorbed between the two.", "The transition across r²SCAN+rVV10's least direct gap is forbidden or nearly so: its Kane energy 2|p|²/m is under 0.01 eV. No transition at that point up to 3.0 eV higher has a mean Kane energy of 1 eV. But absorption is strong just above that gap, so the transition across the least direct gap doesn't describe the edge.", "Some polarisation reaches 1 per μm at 1.38 eV, and at 1.56 eV all of them do, a spread of 0.18 eV. The first polarisation lies along b and the last nearly perpendicular to the ab plane, 90° apart.", "Up to 8 eV, the mean ε₂, smoothed by 0.1 eV, has 7 peaks, of which the lowest in energy and the most prominent are 4.7 at 1.5 eV, 2.6 at 2.2 eV, 2.4 at 5.8 eV and 5.3 at 7.2 eV.", "Light of 589 nm lies above the direct gap, so the index there is the real part of a complex one, which we haven't tested and which can change fast with the wavelength. The mean index doesn't rise from 656 nm to 486, where it is 1.86 and 1.58, so it has no Abbe number.", "Sunlight (AM1.5G) offers 36.0 mA/cm² above the band gap of 1.29 eV, of which a film 500 nm thick on a mirror, with no reflection at its front, absorbs 31.1 by direct transitions. With only the radiative loss of a perfect absorber with that gap, a film's efficiency would be 28.4%. That is as uncertain as the absorption near the edge.", "The shift exceeds the gap that it corrects, so the strength of the absorption near the edge is uncertain. Where that absorption is strong, the index is uncertain too, even at long wavelengths. In a magnet one shift for all transitions is crude, and those within an ion's own shell, which colour many such crystals, are missing. If p, d or f levels of Ir form a band edge, spin–orbit coupling mixes them, which can brighten a weak or forbidden transition, though not one that parity forbids, and can shrink the spread between polarisations.", "The remaining notes are on the crystal's structure and ground state.", "The magnetic order is undecided, since the lowest states are too close to rank with confidence.", "Spin–orbit coupling takes the ground state's largest spin moment from 0.50 to 0.24 μB."]}, "run_times": {"this_property": ["HSE06 single point with band energies (22 atoms, 16 k-points, bands at 4 k-points, spin-polarised): 77 s on 32 vCPUs (Intel Xeon).", "r²SCAN+rVV10 single point with independent-particle optics (22 atoms, 64 k-points, 32-point k-mesh for the optics, 212 bands, k·p interpolation between the k-points, spin-polarised): 1.9 min on 16 vCPUs (Intel Xeon).", "r²SCAN+rVV10 single point with independent-particle optics (22 atoms, 64 k-points, 1 k-point for the optics, 39 empty bands, spin-polarised): 3.1 min on 16 vCPUs (Intel Xeon).", "Together these used 2.0 vCPU-hours."]}}